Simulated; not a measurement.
{"formula": "KCr3F9", "space_group": "Amm2", "property": "orbital make-up of the electronic states", "method": {"name": "r²SCAN+U (U = 1 eV on Cr), with Löwdin's projections of the states", "program": "our DFT code", "known_error": "In our tests on eleven compounds of Cr to Ni, VASP's U, which acts on other orbitals than our DFT code's, gave the d states 1 to 9 points more of the valence edge, in one made the lowest empty state another band's, and moved the d states' centre up by up to 0.4 eV and the anion's p down by up to 0.6 in the five where those were compared, while another choice of orbitals often changes a share by 10 to 60% of itself."}, "notes": ["Our DFT code projects the states on free atoms' orbitals, made orthogonal by Löwdin's method, and our own script averages over energy, so counts and shares are approximate.", "A shell's centre is the mean energy of the middle 80% of its filled states, over all its element's atoms, and its marks are the means around their 10% and 90% points. Its count includes its share of the bonds, so a formally empty shell has one too.", "What a shell has below the lowest energy that is counted, as in the 2s bands of N, O and F, is left out, so its count can be short.", "Energies are from the Fermi level, and states are counted down to −12 eV, or −17 for K 3p. A shell may have gaps between its marks, so its centre is a mean and needn't be a level. Weight in a distant band can pull a mark far out, and the centre too.", "The U lowers the filled states of the shell that it acts on and raises the empty ones, so these figures depend on its size.", "Densities of states are of both spins, and are converged to about 5%, except beside narrow peaks and in dips. Those at the Fermi level are averaged over about 0.1 eV, so beside a steep edge they take in its tail.", "The empty d shell of K isn't projected on, though those of Ca, Sr and Ba are. So the other atoms' figures take in part of that weight, and can read up to about a fifth higher than they would beside one of those three.", "The rest of the states lies in shells that aren't named, such as most elements' outer s, or in no orbital, as between the atoms. Most metals' empty p shells aren't projected on, so their neighbours' counts and shares take in part of that weight.", "The remaining notes are on the crystal's structure and ground state.", "r²SCAN+U can choose the wrong magnetic order, or give one to a crystal that really has none."], "caution": "The crystal's structure or ground state is in some doubt; see the notes after the results.", "structure": {"cell": {"a": 3.941, "b": 7.395, "c": 12.839}, "sites": [["K", "2a", 0, 0, 0], ["Cr", "2b", 0.5, 0, 0.4499], ["Cr", "4e", 0.5, 0.2488, 0.7008], ["F", "2a", 0, 0, 0.4518], ["F", "2b", 0.5, 0, 0.152], ["F", "2b", 0.5, 0, 0.7454], ["F", "4d", 0, 0.2434, 0.1954], ["F", "4e", 0.5, 0.1936, 0.3481], ["F", "4e", 0.5, 0.1979, 0.5512]], "relaxed_in": "r²SCAN+U (U = 1 eV on Cr)", "starting_structure": "a calculated one from the Alexandria database"}, "values": {"filled_shells": {"K 3p": {"electrons_per_atom": 6.0, "centre_eV": -15.37, "lower_mark_eV": -15.5, "upper_mark_eV": -15.3}, "Cr 3d": {"electrons_per_atom": 3.9, "centre_eV": -4.34, "lower_mark_eV": -8.3, "upper_mark_eV": -1.9}, "F 2p": {"electrons_per_atom": 5.7, "centre_eV": -7.0, "lower_mark_eV": -8.6, "upper_mark_eV": -5.5}}, "states_at_the_fermi_level_per_eV_per_atom": 0.1, "mean_states_per_eV_per_atom_in_ranges_from_the_fermi_level": {"−1.5 to 0 eV": 0.051, "−0.3 to 0 eV": 0.11, "0 to 0.3 eV": 0.12, "0 to 1.5 eV": 0.19}, "shares_at_the_fermi_level_percent": {"Cr 3d": 81, "F 2p": 11, "the rest": 9}, "states_at_the_fermi_level_per_eV_per_atom_of_its_element": {"Cr 3d": 0.36, "F 2p": 0.016}}, "ground_state": {"method": "r²SCAN+U", "program": "our DFT code", "energy_above_hull_meV_per_atom": 13, "magnetic_order": "ferromagnetic"}, "notes_on_the_results": {"notes": ["Within 1.5 eV of the Fermi level the density of states, per eV and atom and averaged over about 0.1 eV, is highest (0.30) at +0.75 eV. It stays above half of that from +0.28 to +1.28 eV. Unaveraged, it is under 0.002, as in a gap or a very light band, from about −2.23 to −0.73 eV.", "The remaining notes are on the crystal's structure and ground state.", "The crystal's relaxation began in space group P6/mmm with 13 atoms in the primitive cell, and didn't keep that symmetry.", "The lowest calculated mixture of competing phases rests on the fitted energy of Cr, with which that metal's compounds are usually off by 0.1 eV for each of its atoms, and seldom by over 0.3. Alloys and other metal-rich compounds of Cr are left out in r²SCAN+U, and one of them might lower the mixture.", "The electrons with a U may settle in several states, and this is the lowest that a search found in this cell.", "The ground state's Fermi level lies about 0.7 eV above a gap of about 1.5 eV, with 1 electron between them for every 13 atoms.", "The crystal comes out as a metal with its U, which suits insulators: a U favours moments, and an order of charges or orbitals that would open a gap can be missed."]}, "run_times": {"this_property": ["Our DFT code, r²SCAN+U single point with density of states (26 atoms, 135 k-points, 765-point k-mesh for the density of states, spin-polarised): 5.2 min on 16 vCPUs (Intel Xeon)."]}}